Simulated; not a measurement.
{"step": "CC(O)O* → CO2* + C*", "face": "Ir(100)", "about": "Part of a network of reactions for the thermal atomic layer deposition of Ir on itself. The slab was cut from the crystal at rev-vdW-DF2's lattice (a = 3.859 Å), and is 7.7 Å thick, with its lowest 60% of atoms held. In rev-vdW-DF2 its surface energy is 22% above that of the lowest face that was tried, (111). In rev-vdW-DF2's tests of this slab with Cl, CO and an adatom, a finer k-mesh than the energies' moved an energy of adsorption by up to 0.009 eV (0.5%), a wider cell (where the site was the same) by 0.02 eV (0.9%), and more held layers by 0.06 eV (3.3%), where the percentages are of those energies' mean size. This face is as it was cut. A real clean Ir(100) takes on a denser, nearly hexagonal top layer, which many adsorbates undo, and which wasn't calculated.", "method": "Plane-wave PAW DFT in our DFT code. rev-vdW-DF2 made the structures and vibrations, from starts that learned potentials proposed, and r²SCAN+rVV10, optB88-vdW and RPBE are single points on those structures. optB88-vdW is close kin to rev-vdW-DF2, so their agreement shows little, and RPBE has no dispersion, so it binds large fragments too weakly. A star marks what is adsorbed. Each fragment is alone in its cell on a clean face, where a film that grows is crowded and rough. Energies are electronic, with no zero-point energy unless they say so. The slab is Ir80, with its lowest 48 atoms held, in a cell of 1.19 nm² by 25 Å, with a dipole correction. Its k-mesh is 2×2 shifted for structures and 3×3 shifted for energies, which are extrapolated from a Gaussian smearing of 0.2 eV. Each energy had a search for lower electronic states. rev-vdW-DF2's also tested for a magnet, and the other methods have spin only where it found one. Wavenumbers are with the slab held still, so by the reduced mass the stretch of a bond to one of its atoms is too low, by up to about half where that atom is much the lighter. Reactants and products are each at their lowest found, and apart, from runs that aren't among those timed here. Atoms count as bonded within 1.22 times the sum of their covalent radii plus 0.1 Å, and hollows of different stacking aren't told apart.", "search": "The learned potential PET-MAD began 18 scans and 40 guesses with the bonds half made, and refined the lowest, which it also tried at 24 other places. Another learned potential climbed from 32 copies of the lowest tops. DFT tried 1 of the lowest paths, and a lower one may exist. Moves between sites and conformers are taken to be faster than the step. One calculator jumped between all these structures, which is the likely cause of any warning on its trajectory's energy.", "known_errors": ["Against 15 barriers of small molecules on Ru, Rh, Ir and NiAl, derived from measurements (three are those of functionals that match molecular beams, one of them RPBE), the mean absolute error was 0.41 eV (46% of the mean size) in rev-vdW-DF2, 0.50 (55%) in r²SCAN+rVV10, 0.35 (39%) in optB88-vdW and 0.16 (18%) in RPBE. On average rev-vdW-DF2 put the 7 from the gas 0.56 eV (77%) too low, the 5 splittings on the surface 0.29 eV (31%) too low and the 3 recombinations 0.28 eV (22%) too high. In rev-vdW-DF2, 29 differences between them of over 0.2 eV (0.87 on average) were 58% off, and 86% had the right sign. So rev-vdW-DF2 missed our pass mark (0.2 eV and 25%, with differences under 50% off and 85% right in sign). RPBE met it. Trends between faces are barely tested. No measured case had a halogen, a precursor or a large ligand, or was on Mo or a silicide.", "No measured case had B, Si, P, a bare cluster or a C–C scission, and the error in an energy of formation grows with each atom.", "A random 162 steps were searched again on PET-MAD alone, about three times as hard and from another seed. In rev-vdW-DF2 its top was over 0.1 eV lower (about 14% of a typical barrier) in 24, and that much higher in 11. Only 10 of the lower ones were converged saddles that lead to the products, and those were at most 0.5 eV lower.", "As a test of the program alone, VASP made r²SCAN+rVV10 single points on the same structures for 1099 steps of smaller fragments without spin. Its barriers differed from our DFT code's by a mean 0.004 eV (0.6% of their mean size), and by at most 0.03."], "outcome": "The top is a saddle that was converged on DFT's forces, with a negative curvature along its mode. DFT relaxations from its two sides gave the structures before and after it. Those could stop at 0.05 eV/Å, so either may be a shelf and no true minimum.", "top_above_the_reactants_eV": {"rev-vdW-DF2": 0.61, "r²SCAN+rVV10": 0.63, "optB88-vdW": 0.59, "RPBE": 0.55, "range": "0.08 eV, 13% of their mean size (0.04 eV without RPBE)"}, "reaction_energy_eV": {"rev-vdW-DF2": -0.49, "r²SCAN+rVV10": -0.72, "optB88-vdW": -0.42, "RPBE": -0.15, "range": "0.57 eV, 128% of their mean size (0.30 eV without RPBE)", "signs": "agree"}, "rates": {"about": "By transition-state theory, at kT/h over the highest in free energy of the top and the two sides, with no tunnelling, diffusion or count of equivalent paths. Where two fragments meet, a constant is per site, and is to be multiplied by both coverages. The adsorbate's atoms vibrate harmonically on a rigid slab, with imaginary modes and those under 50 cm⁻¹ raised to that, which understates the entropy of what is loosely bound.", "°C": [200, 300, 400], "forward": {"rev-vdW-DF2_zero_point_change_to_the_top_eV": -0.06, "rev-vdW-DF2_prefactor_over_the_top_at_300_°C_per_s": "4.0e+13", "log10_rate_constant_per_s": {"rev-vdW-DF2": [7.7, 8.8, 9.6], "r²SCAN+rVV10": [7.4, 8.6, 9.4], "optB88-vdW": [7.9, 8.9, 9.7], "RPBE": [8.3, 9.3, 10.0], "range": [0.9, 0.7, 0.6], "range_without_RPBE": [0.5, 0.3, 0.3]}}, "backward": {"rev-vdW-DF2_zero_point_change_to_the_top_eV": -0.01, "rev-vdW-DF2_prefactor_over_the_top_at_300_°C_per_s": "1.6e+14", "log10_rate_constant_per_s": {"rev-vdW-DF2": [2.6, 4.7, 6.1], "r²SCAN+rVV10": [-0.1, 2.4, 4.3], "optB88-vdW": [3.5, 5.4, 6.8], "RPBE": [6.8, 8.2, 9.1], "range": [6.9, 5.8, 4.8], "range_without_RPBE": [3.6, 3.0, 2.5]}}}, "in_rev-vdW-DF2": {"apart": {"CC(O)O*": "C to 4 Ir; O to 1 Ir", "C*": "C to 4 Ir", "CO2*": "O to 1 Ir; C to 2 Ir; O to 2 Ir"}, "along_the_path": {"before": {"eV_against_the_top_on_the_structures_mesh": -0.61, "parting_C1–C2_Å": 1.52, "bonded": "C to 4 Ir; O to 1 Ir"}, "top": {"eV_against_the_top_on_the_structures_mesh": 0.0, "parting_C1–C2_Å": 2.05, "bonded": "C to 4 Ir; O to 1 Ir"}, "after": {"eV_against_the_top_on_the_structures_mesh": -0.91, "parting_C1–C2_Å": 3.56, "bonded": "C to 4 Ir"}}, "at_the_top": {"bonds_to_the_slab_Å": {"C1–Ir(s)": [2.04, 2.06, 2.06, 2.22], "O4–Ir(s)": [2.24]}, "own_bonds_Å": {"C2–O3": 1.18, "C2–O4": 1.23}, "bader_charge_e": -0.74, "bader_charges_e": {"C1": -0.57, "C2": 1.95, "O3": -1.05, "O4": -1.06}, "work_function_eV": {"clean": 5.81, "with_it": 5.98}, "d_band_centre_of_the_bonded_atoms_when_clean_eV": -2.02, "largest_move_of_a_slab_atom_Å": 0.14, "wavenumbers_cm-1": "482i 41 93 105 206 305 391 443 573 623 1140 2005", "structure_Å": "C1 0.00 0.00 0.86; C2 0.62 0.62 2.71; O3 0.07 0.06 3.59; O4 1.46 1.46 2.36; Ir(s) 1.48 1.48 0.12; Ir(s) 1.41 -1.29 0.08; Ir(s) -1.29 1.41 0.08; Ir(s) -1.32 -1.32 0.07"}}, "run_times": ["a search for a fragment's poses with the learned potential PET-MAD (84 atoms): 423 s on 16 vCPUs (AMD EPYC).", "a search for a step's saddles with the learned potential PET-MAD (84 atoms): 1,233 s on 16 vCPUs (Intel Xeon).", "rev-vdW-DF2 search for a saddle and its ends in our DFT code, with the learned potential PET-MAD choosing the steps (84 atoms): 662 s on 16 vCPUs (Intel Xeon).", "rev-vdW-DF2 relaxation of a slab in our DFT code (80 atoms): 58 s on 16 vCPUs (Intel Xeon).", "rev-vdW-DF2 single point on a slab in our DFT code, with a search for lower electronic states, 3 runs (80 to 84 atoms): 29 to 641 s each on 16 vCPUs (AMD EPYC, Intel Xeon).", "r²SCAN+rVV10 single point on a slab in our DFT code, with a search for lower electronic states, 2 runs (80 to 84 atoms): 193 to 503 s each on 16 vCPUs (AMD EPYC, Intel Xeon).", "optB88-vdW single point on a slab in our DFT code, with a search for lower electronic states, 2 runs (80 to 84 atoms): 49 to 96 s each on 16 vCPUs (AMD EPYC).", "RPBE single point on a slab in our DFT code, with a search for lower electronic states, 2 runs (80 to 84 atoms): 56 to 77 s each on 16 vCPUs (AMD EPYC).", "searches for saddles and their ends with a learned potential, and not DFT (84 atoms): 25 s on one shared H100.", "rev-vdW-DF2 force constants of an adsorbate by finite differences in our DFT code (84 atoms): 882 s on 16 vCPUs (Intel Xeon)."]}